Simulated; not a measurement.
{"formula": "Ag2Zn9Al", "space_group": "P4/mmm", "property": "electric field gradients and quadrupole couplings", "method": {"name": "r²SCAN", "program": "dft", "known_error": "In our tests on 74 crystals, 83 quadrupole couplings of various elements lay typically 10% from the measured ones, and within 25% four times in five, though small ones can be far off."}, "notes": ["The gradients are for atoms at rest. Vzz is the tensor's principal value of largest size. A coupling is the size of eQVzz/h, for the isotope's tabulated quadrupole moment Q (Stone, IAEA, INDC(NDS)-0833, 2021). A site's number counts its element's sites in the structure's order."], "caution": "Some of these results are doubtful; see the notes after them.", "values": {"sites": {"Ag": {"Vzz_1e21_V_per_m2": -0.68, "asymmetry": 0.0}, "Zn1": {"Vzz_1e21_V_per_m2": null}, "Zn2": {"Vzz_1e21_V_per_m2": -0.38, "asymmetry": 0.43, "isotope": "67Zn", "quadrupole_coupling_size_MHz": 1.11, "highest_NQR_line_MHz": 0.321}, "Zn3": {"Vzz_1e21_V_per_m2": 0.32, "asymmetry": 0.0, "isotope": "67Zn", "quadrupole_coupling_size_MHz": 0.938, "highest_NQR_line_MHz": 0.281}, "Zn4": {"Vzz_1e21_V_per_m2": 0.65, "asymmetry": 0.7, "isotope": "67Zn", "quadrupole_coupling_size_MHz": 1.92, "highest_NQR_line_MHz": 0.533}, "Al": {"Vzz_1e21_V_per_m2": 0.13, "asymmetry": 0.0, "Vzz_axis": "along c", "isotope": "27Al", "quadrupole_coupling_size_MHz": 0.466, "highest_NQR_line_MHz": 0.14}}}, "structure": {"cell": {"a": 3.873, "c": 11.88}, "sites": [["Ag", "2g", 0, 0, 0.3311], ["Zn", "1c", 0.5, 0.5, 0], ["Zn", "2e", 0, 0.5, 0.5], ["Zn", "2h", 0.5, 0.5, 0.3354], ["Zn", "4i", 0, 0.5, 0.1631], ["Al", "1a", 0, 0, 0]], "relaxed_in": "r²SCAN", "starting_structure": "a calculated one from the Alexandria database"}, "ground_state": {"method": "r²SCAN", "program": "dft", "energy_above_hull_meV_per_atom": 53, "magnetic_order": "none"}, "notes_on_the_results": {"notes": ["In 10²¹ V/m², Vzz comes out as +0.14 (asymmetry 0.00) at Zn1. That isn't given as a value, since it changes much with the k-points.", "At Al, a coarser mesh of k-points changes the gradient by 11%.", "By Löwdin's projections, Al's p orbital along the axis of Vzz holds 1.14 electrons, and the two across it 1.12 each on average. These counts move charge from anions to cations, so they compare only between sites with like neighbours, and to about 0.03 electron. In our tests an imbalance of under 0.2 electron followed the gradient poorly.", "At Ag, Zn2, Zn3 and Zn4, a coarser mesh of k-points may change the gradient by up to a quarter, or by 0.04 × 10²¹ V/m² where it is small."]}, "run_times": {"this_property": ["r²SCAN single point with electric field gradients (12 atoms, 1,152 k-points): 22 s on 16 vCPUs (AMD EPYC).", "r²SCAN single point with electric field gradients (12 atoms, 486 k-points): 22 s on 4 vCPUs (AMD EPYC).", "r²SCAN single point (12 atoms, 486 k-points): 38 s on 4 vCPUs (AMD EPYC).", "Together these used 9.9 vCPU-minutes."]}}